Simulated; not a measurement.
{"formula": "Sc4InSiC2", "space_group": "P-6m2", "property": "plasma frequency and Fermi velocity", "method": {"name": "r²SCAN", "program": "The DFT code and BoltzTraP2 26.3.1", "known_error": "In our tests on 28 metals, its plasma frequencies missed the measured ones by 13% in the median and were mostly too high, most of all in the magnets Fe and FeSn, at 1.7 and 2.6 times the measured."}, "notes": ["BoltzTraP2 interpolated the bands from 1960 irreducible k-points. The sums over the Fermi surface are at 300 K, without spin–orbit coupling. The plasma frequency is Drude's, unscreened. All electrons are taken to have one mean free path λ, which isn't calculated. Correlations that make electrons heavier are left out."], "structure": {"cell": {"a": 3.324, "c": 14.614}, "sites": [["Sc", "2g", 0, 0, 0.3492], ["Sc", "2h", "1/3", "2/3", 0.1808], ["In", "1a", 0, 0, 0], ["Si", "1d", "1/3", "2/3", 0.5], ["C", "2i", "2/3", "1/3", 0.2632]], "relaxed_in": "r²SCAN", "starting_structure": "a calculated one from the Open Quantum Materials Database"}, "values": {"plasma_frequency_eV": 4.36, "rms_fermi_velocity_1e5_m_per_s": 6.11, "resistivity_times_mean_free_path_1e-16_ohm_m2": 20.7, "lowest_plasma_frequency_eV": 0.28, "highest_plasma_frequency_eV": 5.33, "resistivity_times_mean_free_path_along_best_axis_1e-16_ohm_m2": 13.8, "resistivity_times_mean_free_path_along_worst_axis_1e-16_ohm_m2": null}, "ground_state": {"method": "r²SCAN", "program": "dft", "energy_above_hull_meV_per_atom": 79, "magnetic_order": "none"}, "notes_on_the_results": {"notes": ["The plasma frequency is 5.33 eV in the ab plane and 0.28 along c, with a root mean square of 4.36. On their own k-mesh, these sums have 0.34 states per eV and atom at the Fermi level.", "The resistivity times λ is 13.8 × 10⁻¹⁶ Ω m² in the ab plane and 3500 along c, with a harmonic mean of 20.7. A product of over 999 isn't given as a value, since it is only rough, and the k-mesh's noise can make it far too low."]}, "run_times": {"this_property": ["r²SCAN single point with band energies, 2 runs (8 atoms, 432 k-points): 43 s (bands at 72 k-points) and 47 s (bands at 132 k-points) on 4 vCPUs (Intel Xeon).", "r²SCAN single point with band energies, 7 runs (8 atoms, 432 k-points): from 8 s (bands at 320 k-points) to 35 s (bands at 1,960 k-points) on 16 vCPUs, summing to 1.9 min.", "BoltzTraP2, band interpolation and Boltzmann transport, 5 runs (8 atoms, 4 bands): from 6 s (72 irreducible k-points) to 36 s (1,960 irreducible k-points) on 4 vCPUs (AMD EPYC), summing to 67 s.", "Together these used 40 vCPU-minutes."]}}